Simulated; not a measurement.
{"formula": "Sc2Rh3In2", "space_group": "R-3m", "property": "orbital make-up of the electronic states", "method": {"name": "r²SCAN, with Löwdin's projections of the states", "program": "our DFT code", "known_error": "In our tests on 61 crystals, our DFT code and VASP agreed within 0.05 eV on a centre and 1 point on a share nine times in ten, but another choice of orbitals often changes a share by 10 to 60% of itself, and typically moves a centre by 0.1 eV, or by 0.3 for an early metal's d and 0.7 for a metal's p."}, "notes": ["Our DFT code projects the states on free atoms' orbitals, made orthogonal by Löwdin's method, and our own script averages over energy, so counts and shares are approximate.", "A shell's centre is the mean energy of the middle 80% of its filled states, over all its element's atoms, and its marks are the means around their 10% and 90% points. Its count includes its share of the bonds, so a formally empty shell has one too.", "Energies are from the Fermi level, and states are counted down to −12 eV, or −17 for Sc 3d, In 5s and In 5p. A shell may have gaps between its marks, so its centre is a mean and needn't be a level. Weight in a distant band can pull a mark far out, and the centre too.", "Densities of states are of both spins, and are converged to about 5%, except beside narrow peaks and in dips. Those at the Fermi level are averaged over about 0.1 eV, so beside a steep edge they take in its tail.", "The rest of the states lies in shells that aren't named, such as most elements' outer s, or in no orbital, as between the atoms. Most metals' empty p shells aren't projected on, so their neighbours' counts and shares take in part of that weight.", "The d shell of Sc is wide enough to take in part of the neighbours' states, so its weight in the filled states and at the Fermi level can be too high.", "These states are calculated without spin–orbit coupling, which would split In 5p."], "values": {"filled_shells": {"Sc 3d": {"electrons_per_atom": 1.7, "centre_eV": -2.36, "lower_mark_eV": -4.3, "upper_mark_eV": -0.5}, "Rh 4d": {"electrons_per_atom": 8.5, "centre_eV": -2.4, "lower_mark_eV": -3.8, "upper_mark_eV": -1.1}, "In 5s": {"electrons_per_atom": 1.1, "centre_eV": -6.04, "lower_mark_eV": -8.0, "upper_mark_eV": -2.0}, "In 5p": {"electrons_per_atom": 2.1, "centre_eV": -2.97, "lower_mark_eV": -6.2, "upper_mark_eV": -0.5}}, "states_at_the_fermi_level_per_eV_per_atom": 0.47, "mean_states_per_eV_per_atom_in_ranges_from_the_fermi_level": {"−1.5 to 0 eV": 0.73, "−0.3 to 0 eV": 0.54, "0 to 0.3 eV": 0.44, "0 to 1.5 eV": 0.37}, "shares_at_the_fermi_level_percent": {"In 5p": 29, "Rh 4d": 28, "Sc 3d": 24, "In 5s": 3, "the rest": 16}, "states_at_the_fermi_level_per_eV_per_atom_of_its_element": {"Sc 3d": 0.38, "Rh 4d": 0.3, "In 5s": 0.047, "In 5p": 0.48}}, "structure": {"cell": {"a": 4.515, "c": 21.713}, "sites": [["Sc", "6c", 0, 0, 0.3803], ["Rh", "3a", 0, 0, 0], ["Rh", "6c", 0, 0, 0.255], ["In", "6c", 0, 0, 0.1283]], "relaxed_in": "r²SCAN", "starting_structure": "a calculated one from the Alexandria database"}, "ground_state": {"method": "r²SCAN", "program": "our DFT code", "energy_above_hull_meV_per_atom": 67, "magnetic_order": "none"}, "notes_on_the_results": {"notes": ["Within 1.5 eV of the Fermi level the density of states, per eV and atom and averaged over about 0.1 eV, is highest (1.34) at −1.45 eV. Within 1.5 eV of the Fermi level it is lowest (0.26) at +1.00 eV."]}, "run_times": {"this_property": ["Our DFT code, r²SCAN single point with density of states (7 atoms, 9×9×9 k-mesh, 17×17×17 k-mesh for the density of states): 20 s on 16 vCPUs (AMD EPYC)."]}}